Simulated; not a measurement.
{"property": "capture of carriers at a defect's level", "host": "β-Si₃N₄", "formula": "Si3N4", "space_group": "P6_3/m", "defect": "Si on a site of N next to an interstitial H", "symbol": "Si_N–H_i", "level": "(+2/+1)", "lies_on": "site 1 of N's 2 kinds (3 Si at a mean 1.73 Å in the crystal)", "method": "Every value is calculated by DFT, and not measured, in our plane-wave PAW DFT code. Each is under its method's name: the screened hybrid HSE06; DD-r²SCAN, which is r²SCAN with a share of 1/ε∞ = 0.248 of unscreened exact exchange; the middle-range hybrid HISS; or plain r²SCAN, whose gap is too narrow. The cell has 168 sites, on r²SCAN's lattice, with one mean-value k-point and smooth cutoffs centred on 480 eV (HSE06 and HISS) and 510 eV (DD-r²SCAN and r²SCAN). Each charge's start came from a search of many sites, shapes and spins in r²SCAN and HSE06, on an earlier build. HSE06 relaxed those starts. To find two states that a downhill path joins, one charge's structure is then given the other charge and relaxed. Each method relaxed both states at those spins, and followed each along the line through the minima, with closed shells kept unpolarised. Lower electronic states were searched for at both minima's structures, and not at the other points. The points take a looser SCF tolerance than the default, which moved a test's energy by under 0.2 meV. Where the carrier leaves its orbital on the defect, the difference of the two curves is extended as a straight line. Levels have Kumagai and Oba's correction (Phys. Rev. B 89, 195205), and count from that method's own band edges. The ions beyond the cell are added, as a second vibration that a point charge displaces, to the relaxation energies, Huang–Rhys factors, light, barriers and cross-sections. Cross-sections follow Alkauskas, Yan and Van de Walle (Phys. Rev. B 90, 075202), on each method's anharmonic curves. All take HSE06's electron–phonon coupling with the bands within 26 meV of the edge, uncorrected for the cell's charge, and a point charge's Sommerfeld factor at HSE06's harmonic mean mass. That analysis is by our own code. There is no spin–orbit coupling, dispersion term, vibrational entropy or narrowing of the gap by vibrations.", "lab_check": {"result": "This kind missed most of the marks that were set before it was compared with measurements. Only its levels passed. The figures are HSE06's, mostly for Si, Ge and GaN, and no gate oxide or silicon nitride was checked.", "levels": "Passed in HSE06 and DD-r²SCAN, and missed in the other two. 55 of 57 were found, and missed by 0.13 eV on average (10% of the gap), and by up to 0.67. DD-r²SCAN's missed by 0.13, HISS's by 0.18 and r²SCAN's by 0.28. Differences within a host missed by 0.14 eV, which is 90% of their mean size, though those over 0.2 eV had the right sign in 93% of pairs. The only three in oxides (Ga₂O₃ and ZnO) were all about 0.4 eV too shallow (34 to 71% of their depth). HSE06's gaps of GaN and AlN are 8% too narrow, and the other hybrids' 5 to 16% too wide. Oxides' gaps may be further off.", "relaxation_energies": "Missed. 20 were too large by 0.17 eV on average (53% of the measured mean), as an offset and not a factor, and the other hybrids' were larger still. In GaN about 0.07 eV of that comes from how the measured ones are defined. Changes within a host were good to 28%, and those over 0.1 eV had the right sign in 96% of pairs. Ten phonon energies were 37% too low, largely as they leave out the ions beyond the cell.", "light": "Missed. All 16 energies were too low, by 0.45 eV on average (17%; DD-r²SCAN's missed by 12% and HISS's by 11%) and by up to 1.3 in ZnO, though changes over 0.2 eV within a host all had the right sign. Ten widths in GaN were within 11% on average, but their order was unreliable.", "cross_sections": "Missed badly. 30 of 44 got a value. The 16 that release under three times their relaxation energy were off by a median factor of 10, and by up to 10⁵. The other 14 were off by a median factor of about 6,000, and by up to 10¹⁰ or more, nearly all too low, as were all 7 at attractive centres.", "barriers": "Missed. The cross-sections' own had a value for only 11, which missed by 0.02 eV on average, or as much as their size. Of the 16 classical barriers on the curves, 8 were under 0.1 eV, and the rest were 0.12 to 2.3 eV. So a high barrier or a small cross-section here doesn't show that the real capture is slow."}, "known_error": "A random sample, of 69 levels of 25 defects, was repeated in HSE06 in a cell about twice as large, at one k-point. In gaps over 2 eV the levels moved by 0.3% of the gap on average, the relaxation energies by 1.5% of their mean and the barriers by 5% of theirs. In narrower gaps those were 1.3%, 7% and 27%, the last mostly in a few cases. Cross-sections typically moved under twofold, but at worst by over 10⁵ (in Ge). By the later, fuller set of those repeats, about one in nine distances between the minima, and one in seven Huang–Rhys factors, moved by 10% or more. Searching 26 crossings in all coordinates changed their barriers by about 20% of their mean, and lowered 5 by over 0.1 eV. In a small cell, VASP's HSE06 repeated 172 sums of the two relaxation energies to 0.3% of their mean in the wider gaps, and to 0.5% in the narrower. In one more it ended in another electronic state, and was 55% higher. A barrier that rests on an extended curve is rough. Searching 61 defects again, with three times the random moves, found a lower state at 7 of their 183 stable charges (4%).", "definitions": "Q is the mass-weighted distance along the straight line from the higher charge's minimum (x = 0) to the lower's (x = 1). A charge's relaxation energy is its energy at the other's structure above its own minimum. Its phonon energy is from the cell's curvature along Q about that minimum, and its Huang–Rhys factor counts the phonons in its relaxation. A barrier on the curves is the least classical energy at which the two states meet, with the carrier at its band's edge. Tunnelling or a crossing off the line can make a real activation energy far lower, and a repulsive centre's field adds to it. Marcus's is (released − λ)²/4λ, for the mean relaxation energy λ, where the two are within twofold. A capture is inverted if it releases more than the final charge's relaxation energy. Light's energies are vertical ones, between the level and that band's edge. They're given where they lie in the gap and both charges keep the carrier on the defect, and don't show that it glows. A width is at half height, for a Gaussian. It takes one vibration along the line for all those in the cell, and so is narrower than they would give wherever soft and stiff ones both take part. A cross-section is for direct capture by many phonons alone, into one final structure, and is the coefficient over √(3kT/m), with the density-of-states mass. It leaves out capture through excited or hydrogen-like states, other vibrations, Auger capture and light, so a real one can be far larger. The carrier is taken to be in its band, though many oxides trap holes by themselves. A host's atom between the sites, with an empty site beside it, has sometimes just swung aside by about 1 Å, with its bonds whole. A small v is a vacancy.", "notes_with_values_in_HSE06_unless_they_name_another_method": ["Some of these results are doubtful; see the notes after them."], "band_gap_eV": {"HSE06": 5.77, "DD-r²SCAN": 6.95, "HISS": 6.62, "r²SCAN": 4.99}, "level_above_valence_band_eV": {"HSE06": 2.97, "DD-r²SCAN": 3.45, "HISS": 3.53, "r²SCAN": 2.22}, "distance_between_the_minima_u½Å": {"HSE06": 2.07, "DD-r²SCAN": 2.26, "HISS": 2.29, "r²SCAN": 2.17}, "longest_move_of_an_atom_Å": {"HSE06": 0.3, "DD-r²SCAN": 0.34, "HISS": 0.34, "r²SCAN": 0.32}, "part_of_each_relaxation_energy_from_ions_beyond_the_cell_eV": 0.21, "states": [{"charge": 2, "net_spin_μB": 0, "structure_in_HSE06": "One Si lies 0.62 Å from a 3-fold site of N, with 1 N at 1.89 Å, 3 Si at 2.20 Å and 1 H at 2.25 Å. One H lies between the sites, with 1 N at 1.03 Å. Those two atoms are 2.25 Å apart.", "relaxation_energy_eV": {"HSE06": 1.46, "DD-r²SCAN": 1.57, "HISS": 1.62, "r²SCAN": 1.45}, "phonon_energy_meV": {"HSE06": 68, "DD-r²SCAN": 67, "HISS": 67, "r²SCAN": 65}, "Huang_Rhys_factor": {"HSE06": 20.0, "DD-r²SCAN": 22.0, "HISS": 23.0, "r²SCAN": 21.0}}, {"charge": 1, "net_spin_μB": 1, "structure_in_HSE06": "One Si lies 0.32 Å from a 3-fold site of N, with 1 H at 1.94 Å, 3 Si at 2.14 Å and 1 N at 2.44 Å. One H lies between the sites, with 1 N at 1.11 Å. Those two atoms are 1.94 Å apart.", "relaxation_energy_eV": {"HSE06": 1.01, "DD-r²SCAN": 1.13, "HISS": 1.15, "r²SCAN": 1.05}, "phonon_energy_meV": {"HSE06": 39, "DD-r²SCAN": 39, "HISS": 39, "r²SCAN": 38}, "Huang_Rhys_factor": {"HSE06": 22.0, "DD-r²SCAN": 25.0, "HISS": 26.0, "r²SCAN": 24.0}}], "electron_capture": {"reaction": "Si_N–H_i(+2) + e⁻ → Si_N–H_i(+1)", "centre": "attractive", "energy_released_eV": {"HSE06": 2.8, "DD-r²SCAN": 3.5, "HISS": 3.09, "r²SCAN": 2.77}, "barrier_on_the_curves_eV": {"DD-r²SCAN": "over 2.5", "HISS": "over 2.5"}, "Marcus's_barrier_eV": {"HSE06": 0.49, "DD-r²SCAN": 0.86, "HISS": 0.53, "r²SCAN": 0.46}, "emitted_light_eV": {"HSE06": 1.78, "DD-r²SCAN": 2.37, "HISS": 1.94, "r²SCAN": 1.71}, "its_width_at_0_K_eV": {"HSE06": 0.53, "DD-r²SCAN": 0.54, "HISS": 0.54, "r²SCAN": 0.53}, "absorbed_light_that_frees_the_carrier_eV": {"HSE06": 4.26, "DD-r²SCAN": 5.07, "HISS": 4.71, "r²SCAN": 4.21}, "doubts_on_the_cross_section": "With the coupling at Si_N–H_i(+2) instead, HSE06 gives 6.7e-22 cm². An attractive centre often captures much faster through its hydrogen-like states.", "direct_multiphonon_cross_section_at_300_K_cm²": {"HSE06": 2.2e-20, "DD-r²SCAN": 2.4e-24, "HISS": 3.1e-21, "r²SCAN": 6.9e-20}, "its_range_among_the_hybrids_in_decades": 4.0, "in_HSE06": {"coupling_eV_per_u½Å": 0.048, "coupling_taken_at": "Si_N–H_i(+1)", "Sommerfeld_factor_at_300_K": 29.0, "coefficient_at_300_K_cm³_per_s": 3e-13, "cross_section_cm²": {"150 K": 3.2e-20, "450 K": 2.7e-20}, "its_activation_energy_near_300_K_eV": 0.0}}, "hole_capture": {"reaction": "Si_N–H_i(+1) + h⁺ → Si_N–H_i(+2)", "centre": "repulsive", "energy_released_eV": {"HSE06": 2.97, "DD-r²SCAN": 3.45, "HISS": 3.53, "r²SCAN": 2.22}, "Marcus's_barrier_eV": {"HSE06": 0.61, "DD-r²SCAN": 0.82, "HISS": 0.83, "r²SCAN": 0.19}, "emitted_light_eV": {"HSE06": 1.51, "DD-r²SCAN": 1.89, "HISS": 1.91, "r²SCAN": 0.78}, "its_width_at_0_K_eV": {"HSE06": 0.64, "DD-r²SCAN": 0.63, "HISS": 0.63, "r²SCAN": 0.61}, "absorbed_light_that_frees_the_carrier_eV": {"HSE06": 3.98, "DD-r²SCAN": 4.58, "HISS": 4.68, "r²SCAN": 3.27}, "direct_multiphonon_cross_section_at_300_K_cm²": {"HSE06": 3.6e-23, "DD-r²SCAN": "under 1e-24", "HISS": "under 1e-24", "r²SCAN": 3.2e-20}, "in_HSE06": {"coupling_eV_per_u½Å": 0.019, "coupling_taken_at": "Si_N–H_i(+2)", "Sommerfeld_factor_at_300_K": 0.00019, "coefficient_at_300_K_cm³_per_s": 4.2e-16, "cross_section_cm²": {"150 K": "under 1e-24", "450 K": 4.4e-22}, "its_activation_energy_near_300_K_eV": 0.15}}, "agreement_between_methods": {"the_level_lies": {"in the gap's upper half": "HSE06 and HISS", "in the gap's lower half": "DD-r²SCAN and r²SCAN"}, "the_lower_barrier_on_the_curves_is": {"the hole's": "HSE06, DD-r²SCAN, HISS and r²SCAN"}, "the_electron's_capture_is": {"inverted": "HSE06, DD-r²SCAN, HISS and r²SCAN"}, "the_hole's_capture_is": {"inverted": "HSE06, DD-r²SCAN, HISS and r²SCAN"}, "range_of_λ_among_the_hybrids_as_percent_of_its_mean": 11}, "atoms_in_HSE06": {"orbital_that_takes_the_carrier": "By Löwdin's projections at x = 0.5 and one k-point, which can make like atoms differ, it has 42% on Si1 (mostly p), 16% on N2 (mostly p), 10% on N1 (mostly p) and 7% on H1 (mostly s), and 1% on the half of the atoms that is furthest from the defect.", "bonds_and_near_distances_that_change_most_Å_from_+2_to_+1": ["N2–Si1 1.888 → 2.438", "Si8–N2 1.882 → 1.790", "Si9–N2 1.882 → 1.790", "Si10–N2 1.882 → 1.790", "N1–H1 1.031 → 1.106", "Si3–Si1 2.197 → 2.141"], "columns": "atom | place at x = 0, in Å from the defect's middle | move to x = 1, in Å | moments at x = 0 and 1, in μB | Bader charges likewise", "nearest_atoms": ["Si1 | 0.00 0.00 1.12 | 0.00 0.00 -0.30 | 0.00 0.36 | 1.98 1.56", "H1 | 0.00 0.00 -1.12 | 0.00 0.00 0.00 | 0.00 0.07 | 0.37 0.29", "N1 | 0.00 0.00 -2.15 | 0.00 0.00 -0.07 | 0.00 0.11 | -1.99 -2.08", "N2 | 0.00 0.00 3.01 | 0.00 0.00 0.25 | 0.00 0.12 | -2.37 -2.33", "Si2 | -0.19 -2.11 0.54 | -0.01 0.00 -0.01 | 0.00 0.04 | 2.96 2.97", "Si3 | -1.73 1.22 0.54 | 0.00 0.01 -0.01 | 0.00 0.04 | 2.96 2.97", "Si4 | 1.92 0.89 0.54 | 0.01 -0.01 -0.01 | 0.00 0.04 | 2.96 2.97", "Si5 | -0.20 -1.85 -2.39 | 0.00 0.01 0.00 | 0.00 0.01 | 3.17 3.17", "Si6 | 1.70 0.75 -2.39 | -0.01 -0.01 0.00 | 0.00 0.01 | 3.17 3.17", "Si7 | -1.50 1.10 -2.39 | 0.01 0.00 0.00 | 0.00 0.01 | 3.17 3.17", "Si8 | -0.21 -1.84 3.37 | 0.00 0.06 0.01 | 0.00 0.01 | 3.16 3.18", "Si9 | -1.49 1.10 3.37 | 0.05 -0.03 0.01 | 0.00 0.01 | 3.16 3.18", "Si10 | 1.70 0.74 3.37 | -0.05 -0.03 0.01 | 0.00 0.01 | 3.16 3.18"], "Bader_electrons_on_no_atom_in_the_whole_cell": [2.93, 3.18]}, "curves_in_HSE06": {"columns": "x | Q in u½Å | the cell's energy in eV above its own minimum, of Si_N–H_i(+2) | of Si_N–H_i(+1). Brackets mark a point that the curve leaves out, as one charge's electrons are changing their state there or before it, and a dash one that wasn't obtained.", "points": ["-0.77 | -1.59 | 2.672 | 4.393", "-0.61 | -1.27 | 1.460 | 3.068", "-0.44 | -0.92 | 0.645 | 2.092", "-0.28 | -0.59 | 0.228 | 1.482", "0.00 | 0.00 | 0.000 | 0.808", "0.25 | 0.52 | 0.119 | 0.440", "0.50 | 1.03 | 0.408 | 0.195", "0.75 | 1.55 | 0.799 | 0.049", "1.00 | 2.07 | 1.256 | 0.000", "1.42 | 2.95 | 2.139 | 0.142", "1.87 | 3.87 | 3.204 | 0.605", "2.31 | 4.79 | 4.464 | 1.420", "2.75 | 5.69 | 6.014 | 2.648"]}, "host_crystal": {"primitive_cell_Å": ["0.0000 0.0000 -2.9061", "3.8027 -6.5865 0.0000", "-7.6055 0.0000 0.0000"], "supercell_matrix": [[0, 2, 1], [0, 1, -1], [-4, -1, 0]], "nearest_image_Å": 13.2, "means_over_directions_in_r²SCAN": {"optical_permittivity": 4.02, "static_permittivity": 7.75, "mean_longitudinal_optical_phonon_meV": 130}, "masses_of_one_band_and_valley_in_HSE06": {"electron": {"density_of_states": 0.71, "harmonic_mean": 0.47}, "hole": {"density_of_states": 1.0, "harmonic_mean": 0.96}}}, "notes_on_the_results": {"notes_with_values_in_HSE06_unless_they_name_another_method": ["This Si_N–H_i(+1) lies 0.79 eV above the lowest that was found at that charge, which lies on site 2 of N's 2 kinds (3 Si at a mean 1.74 Å in the crystal). The level between the two charges' lowest states, which needs a change of site, is at 2.18 eV from the valence band's edge.", "Si_N–H_i(+1) is never the lowest charge (a negative U), by at least 0.41 eV: +2 and 0 are equal at 1.77 eV from the valence band's edge, though their lowest states and its own aren't all on one kind of site.", "In the search for starts this pair at +2 lay above its separated parts at every Fermi level, so there it isn't bound, and would last only while they can't move.", "In DD-r²SCAN and HISS the bound on the electron's barrier holds only on this straight line. Two parabolas with the mean relaxation energy would cross at under half that height, so a bent path may be far lower."]}, "run_times": ["HSE06 relaxation and search for lower electronic states in our DFT code, 4 runs (169 atoms): 21 to 27 s each on one H100.", "HSE06 in our DFT code: both charges' relaxations, the points of both curves, and the searches for lower electronic states (169 atoms): 121 s on one H100.", "HSE06 relaxation of the perfect supercell, and band edges in the primitive cell, in our DFT code (168 atoms): 27 s on one H200.", "HSE06 electron–phonon couplings with the band edges in our DFT code (169 atoms): 113 s on one H100.", "DD-r²SCAN in our DFT code: both charges' relaxations, the points of both curves, and the searches for lower electronic states (169 atoms): 143 s on one H100.", "DD-r²SCAN relaxation of the perfect supercell, and band edges in the primitive cell, in our DFT code (168 atoms): 17 s on one H200.", "HISS in our DFT code: both charges' relaxations, the points of both curves, and the searches for lower electronic states (169 atoms): 159 s on one H100.", "HISS relaxation of the perfect supercell, and band edges in the primitive cell, in our DFT code (168 atoms): 37 s on one H200.", "r²SCAN in our DFT code: both charges' relaxations, the points of both curves, and the searches for lower electronic states (169 atoms): 506 s on 32 vCPUs (AMD EPYC 9755).", "r²SCAN relaxation of the perfect supercell, and band edges in the primitive cell, in our DFT code (168 atoms): 12 s on 32 vCPUs (AMD EPYC)."]}